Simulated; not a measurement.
{"formula": "AgMg2AlSe4", "space_group": "I-42m", "property": "point defect", "of": {"defect": "Mg vacancy"}, "method": {"name": "r²SCAN+rVV10 supercell at one k-point, searched from several starting structures in PBEsol, corrected for its size, and set against HSE06's band edges", "program": "VASP 6.6.1, with our DFT code for the band edges and the permittivity, and pydefect 0.10.1 for the correction", "known_error": "This sort of defect wasn't checked systematically, but donors' levels deeper than 0.1 eV were 0.4 eV from measured ones on average, and anion vacancies' 0.6 eV, and localised holes were up to 0.8 eV too deep; formation energies were 0.5 eV off for Schottky and Frenkel pairs, nearly all in halides, and a like calculation of neutral oxygen vacancies was 0.8 eV off."}, "notes": ["Charges from +4 to −2 were calculated, in a supercell of 48 atoms whose images lie 11.0 Å apart. There, at one mean-value k-point, away from Γ, VASP relaxed 27 defect structures with PBEsol, and then, with r²SCAN+rVV10, the best at each charge that the defect held. A relaxation stops, often at its first step in the second functional, once it is predicted to gain under 4 meV more in the first or 8 meV in the second, and that gain is counted. One that runs out of steps may have up to 50 meV left. The size correction (after Kumagai and Oba) uses a static permittivity of 7.2 to 7.4 by axis.", "At a charge of 0 or above, the vacancy's holes can bond the anions around it in many ways. So further starting structures brought those anions together, or moved one towards the empty site. The most promising new structures, if any, were also relaxed in r²SCAN+rVV10, and count where it finds them clearly lower. A still lower one isn't ruled out.", "The remaining notes are on the crystal's structure and ground state.", "r²SCAN+rVV10 puts Cu's and Ag's filled d levels too high, so such a compound's gap is typically 0.6 to 1.1 eV too narrow, and can close."], "caution": "Some of these results are doubtful; see the notes after them.", "structure": {"cell": {"a": 5.972, "c": 11.287}, "sites": [["Ag", "2a", 0, 0, 0], ["Mg", "4d", 0, 0.5, 0.25], ["Al", "2b", 0, 0, 0.5], ["Se", "8i", 0.2305, 0.2305, 0.3775]], "relaxed_in": "r²SCAN+rVV10", "starting_structure": "a calculated one from the Alexandria database"}, "values": {"host_band_gap_eV": 2.91, "stable_charges": [2, 0, -1, -2], "further_charges_may_be_stable": true, "transition_levels": [{"charges": "+2/0", "above_valence_band_eV": null, "below_conduction_band_eV": null}, {"charges": "0/-1", "above_valence_band_eV": null, "below_conduction_band_eV": null}, {"charges": "-1/-2", "above_valence_band_eV": 1.48, "below_conduction_band_eV": 1.43, "kind": "hole localised at the defect"}], "formation_energy_with_fermi_level_at_valence_band_top_eV": {"+3": 2.17, "+2": 1.87, "0": null, "-1": 2.8, "-2": 4.28}, "formation_energy_with_fermi_level_in_mid_gap_eV": 1.34, "growth_for_these_energies": {"favours_the_defect": "most", "chemical_potentials_from_elements_at_0_K_eV": {"Mg": -2.88}, "in_equilibrium_with": ["the phases into which the crystal would decompose, in its place", "solid MgSe from the Materials Project", "solid MgSe₂ from the Materials Project"]}, "opposite_growth": {"chemical_potentials_from_elements_at_0_K_eV": {"Mg": -2.36}, "in_equilibrium_with": ["the phases into which the crystal would decompose, in its place", "elemental Ag", "solid AgAlSe₂ from the Materials Project", "solid MgAl₂Se₄ (structure by analogy)"], "adds_to_formation_energy_eV": 0.52}, "unpaired_electrons": {"+2": 0, "0": 2, "-1": 1, "-2": 0}, "capture_of_a_carrier": {"charge_before": -1, "captures": "electron", "zero_phonon_line_eV": 1.43, "relaxation_energy_eV": 0.35, "mean_phonon_energy_meV": 32, "huang_rhys_factor": 11.3, "classical_barrier_to_nonradiative_capture_eV": 0.81, "emission_peak_if_radiative_eV": 1.07, "emission_width_at_300_K_eV": 0.34}}, "ground_state": {"method": "r²SCAN+rVV10", "program": "our DFT code", "energy_above_hull_meV_per_atom": 10, "magnetic_order": "none"}, "notes_on_the_results": {"notes": ["Aligned by the mean electrostatic potential, HSE06's valence-band top lies 0.43 eV below r²SCAN+rVV10's, and its conduction-band bottom 0.12 eV above r²SCAN+rVV10's, whose gap is 2.35 eV with the supercell's settings. Unless it is said below, a deep level stays put while those edges move, so its depth changes by that edge's shift.", "The level (0/−1) isn't settled, since if the localised hole comes out too deep, it comes out too near the valence band. The crossing (0/−2) doesn't depend on that, and lies 1.07 eV above the valence-band top. At the level (−1/−2) the hole is localised on and around one Se (one with 1 Ag, 1 Al and 1 Mg neighbours). Its energy is taken from the orbital that it empties, in the distorted cell with that orbital filled, since r²SCAN would spread it out, and moves with the valence-band top from r²SCAN to HSE06. It isn't clear whether one of its orbitals shifts with a band edge from r²SCAN to HSE06, which leaves its donor level unsettled.", "At a charge of −2, its 4 nearest Se (at first 2.56 Å away) move about 0.15 Å inwards. At a charge of 0, with two unpaired electrons and 58% of the atoms' spin on four Se and two Ag, its 4 nearest Se (at first 2.56 Å away) move about 0.1 Å inwards. At a charge of +2, one Se atom nearby moves 3.2 Å, into the empty site, and then has 3 Se at 2.52 to 2.70 Å. At a charge of −1 the defect has the localised hole. 46% of its orbital is on one Se, with 21% on one Ag and 12% on another Se nearby. The first Se's bond to Al, of 2.33 Å, lengthens by 0.08 Å, its bond to Mg, of 2.51 Å, lengthens by 0.10 Å, and its bond to Ag, of 2.61 Å, hardly changes. The Se moves 0.26 Å relative to those neighbours.", "These energies put the crystal 10 meV per atom above its competing phases of other formulas, which is within the functional's error, so it is taken as level with them, which narrows the chemical potentials' range or fixes them.", "At a charge of −1 the defect can capture an electron from the conduction-band bottom, which frees 1.43 eV. The atoms then move, by 4.2 amu^½ Å in mass-weighted distance, and give 0.35 eV to phonons, so the emission peaks at 1.07 eV. Of that relaxation, 0.11 eV is the correction for the cell's size, mostly for the ions' polarisation beyond it. The motion and its forces are only those within the cell. By the forces that set off that motion, the phonons' mean energy is 32 meV, and so the Huang–Rhys factor is 11. That makes the band 0.25 eV wide at half its height in the cold, and 0.34 eV at 300 K. The two states' parabolas cross 0.81 eV up, which is the classical barrier to capture without light. Any error in HSE06's gap passes into these energies. Stiff modes rule the phonons' mean energy, so the Huang–Rhys factor is a lower bound. In our tests in GaN, this method's emission peaks were 0.15 to 0.9 eV too low.", "With the Fermi level at the valence-band top, Al on Mg's site and a distant vacancy of Al together cost 0.8 eV less, so there this vacancy may turn into such a pair.", "These numbers aren't settled, and are only for information. With the Fermi level at the valence-band top, the formation energy came out at 2.70 eV at a charge of +1 and 2.13 eV at 0. Counted from the valence-band top, the runs put the level (+2/0) at 0.13 eV and the level (0/−1) at 0.66 eV.", "With the Fermi level at the valence-band top, the formation energy is 2.93 eV at a charge of +4. By these runs that charge is never stable, and in a larger cell the defect may not keep it.", "With the Fermi level less than 0.77 eV below the conduction-band bottom its energy is below zero, so it would form until it had pushed the Fermi level back.", "At a charge of +3, where it isn't stable, the last carriers may be the band's own, which only so small a cell holds near the defect. The size correction reaches 1.5 eV, so the energy at a charge of +3 is less sure. Each charge's spin was chosen at a k-point that splits degenerate levels, and in PBEsol unless another came close there, so a higher one may be the true one. At a charge of +2 it has in effect become Se on Mg's site beside a vacancy of Se. No barrier to that change was calculated, so a plain vacancy may persist, with other levels. Only the nearest neighbours are listed, so longer bonds may be left out. HSE06 often makes so wide a gap too narrow, by a few tenths of an eV or, in the widest, by over 2 eV, so levels may lie further from one edge or both than is given, and one just inside the true gap may be missed. The edges' error also passes into the formation energies of charged states, and of those with a shallow or localised carrier."]}, "run_times": {"this_property": ["Our DFT code, r²SCAN single point, 2 runs (8 atoms): 6 s (75 k-points) and 15 s (200 k-points) on 4 vCPUs (Intel Xeon).", "Our DFT code, r²SCAN single point with band energies, 3 runs (8 atoms): from 6 s (75 k-points, bands at 10 k-points) to 13 s (75 k-points, bands at 50 k-points) on 4 vCPUs (Intel Xeon), summing to 28 s.", "Our DFT code, HSE06 single point with band energies (8 atoms, 75 k-points, bands at 1 k-point): 47 s on 16 vCPUs (AMD EPYC).", "Our DFT code, r²SCAN DFPT Γ-point phonons, permittivity and Born charges with their ground state (8 atoms, 75 k-points, further k-points of its own for the field's response): 67 s on 4 vCPUs (Intel Xeon 6975P-C).", "pydefect, finite-size charge corrections, 32 runs: 2 to 4 s each on 4 vCPUs, summing to 93 s.", "Its runs, timed or not, include those on the perfect crystal, and any on an element, but not those behind its hull of competing phases."]}}